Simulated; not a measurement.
{"formula": "Li2Cd(CO3)2", "space_group": "R-3", "property": "band gap", "method": {"name": "HSE06, without phonons or spin–orbit coupling, but for the values that name the coupling", "program": "dft", "known_error": "In our tests on crystals other than halides to which it gave 4 to 6 eV, HSE06 missed 14 measured band gaps by 0.4 eV on average, nearly always too narrow, and 28 edges of absorption by as much, either way."}, "notes": ["Coordinates of k are in the reciprocal axes of the conventional cell."], "values": {"band_gap_eV": 5.21, "gap_type": "indirect", "valence_top_at": "zone-boundary point k = (0, 0.5, 1)", "conduction_bottom_at": "Γ", "least_direct_gap_eV": 6.1, "least_direct_gap_at": "Γ", "band_gap_with_spin_orbit_eV": 5.21}, "structure": {"cell": {"a": 4.791, "c": 16.693}, "sites": [["Li", "6c", 0, 0, 0.2009], ["Cd", "3a", 0, 0, 0], ["C", "6c", 0, 0, 0.4181], ["O", "18f", 0.0024, 0.2699, 0.4189]], "relaxed_in": "r²SCAN+rVV10", "starting_structure": "a calculated one, made by putting other elements into a structure from the Materials Project or the Crystallography Open Database and relaxing it with the learned potential PET-OMat"}, "ground_state": {"method": "r²SCAN+rVV10", "program": "dft", "energy_above_hull_meV_per_atom": 30, "band_gap_eV": 3.91, "magnetic_order": "none"}, "notes_on_the_results": {"notes": ["Spin–orbit coupling doesn't change the gap in r²SCAN on this structure, and so is taken not to change HSE06's."]}, "run_times": {"this_property": ["HSE06 single point (11 atoms, 4×4×4 k-mesh): 5 s on 16 vCPUs (AMD EPYC).", "r²SCAN single point, 2 runs (11 atoms): 9 s (81 k-points) and 19 s (432 k-points) on 4 vCPUs (Intel Xeon).", "r²SCAN single point with band energies, 2 runs (11 atoms, 81 k-points): 9 s (bands at 31 k-points) and 16 s (bands at 138 k-points) on 4 vCPUs (Intel Xeon).", "r²SCAN+SOC single point with band energies (11 atoms, 81 k-points, with a search for the band edges over many further k-points): 10 s on 16 vCPUs (Intel Xeon).", "Together these used 7.5 vCPU-minutes.", "Of these, the runs added for a study of the band edges with spin–orbit coupling (methods run: r²SCAN, r²SCAN+SOC) used 6.2 vCPU-minutes.", "A calculation may also rest on runs that weren't added for it."]}}